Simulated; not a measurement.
{"material": "amorphous Si₂₈Ge₂₀Sb₁₈Se₃₄", "family": "selector and phase-change alloys", "design": {"base": "Se", "second": "Sb", "second_percent": 18, "third": "Ge", "third_percent": 20, "fourth": "Si", "fourth_percent": 28}, "nominal_atomic_percent": {"Ge": 20.0, "Sb": 18.0, "Se": 34.0, "Si": 28.0}, "method": "One cell of this glass, which learned potentials quenched from the melt and DFT then relaxed. One cell's values scatter about the glass's. The melts were cooled under a load, which was chosen to bring six trial glasses near their measured densities. So fast a quench leaves more disorder than a real glass has, and the composition may really crystallise or unmix. The cells were relaxed in r²SCAN+rVV10 at one k-point, without spin, first by VASP and then more tightly by our DFT code, which moved this cell's atoms by up to 0.03 Å. The density, the neighbours, the spectrum and HSE06's levels are our DFT code's, of the cells as it left them. The moduli, the formation energy and any dielectric constant are VASP's, of the cells as VASP had left them. A cell counts as relaxed if no force is over 0.15 eV/Å. A learned potential proposes how the ions follow a strain or a field, and directions in which it slides are pinned. That can leave one cell's modulus a fifth too high. The moduli are Voigt's averages, an upper bound. Neighbours are counted within 0.4 Å of the sum of their covalent radii but not across four-membered rings, and their means are over the atoms. The mean bond length averages each kind of bond's median. The formation energy is from the elements' crystals and molecules, whose runs had their own cutoff and k-meshes, with no correction. The electrons' responses are plain r²SCAN's. The spectrum is our DFT code's, of independent electrons on a 2×2×2 mesh, with the empty bands raised by HSE06's shift. Tauc's line is fitted where α is 100,000 to 400,000 per cm. The index is at 1550 nm, from that spectrum alone. The index leaves out the defects' absorption, below the Tauc gap or under 0.25 eV in r²SCAN. From that cut up to the foot of the range of Tauc's fit, or to 0.2 eV above the cut if that is higher, ε₂ is capped by a curve of Tauc's form, (1 − cut/E)², which is scaled to meet the spectrum there, so that ε₂ falls to zero with no step. That shape is a choice. The cut, and the share of ε₂ that the cap keeps, are the whole glass's. A nearly gapless cell's index can be a fifth from the others'. In plain r²SCAN this cell's gap is 0.39 eV at Γ, but 0.23 eV on the spectrum's mesh, so a gap at Γ overstates its band gap.", "check_against_measurements": {"summary": "Against measurements on chalcogenide films and glasses, this method's mean error, and its root-mean-square error in a change, were: density 3% low and 4% (32 cases, and 1 with no value); Young's modulus 14% low and 20% (32 cases); index 7% high and 11% (18 cases); dielectric constant κ 4% high and 24% (8 cases, and 2 with no value); Tauc gap 22% low and 29% (27 cases). Over amorphous materials of all sorts, they were 1% high and 2% for 50 bond lengths, and 1% high and 13% for 53 coordination numbers. Between like materials the Tauc gap did no better than predicting no change. There were too few cases to judge dielectric constant κ. No formation energy or thermal conductivity was compared. The check didn't have the cap on the spectrum, or our DFT code's relaxation, spectra and levels, so the errors with those are untested.", "properties": {"density": {"bar": "met", "least_change_taken_as_resolved": "10%"}, "Young's modulus": {"bar": "missed, with an error in a change of 20%, against a bar of 13% and 44% for predicting no change", "least_change_taken_as_resolved": "22%"}, "refractive index": {"bar": "missed, with an error in a change of 11%, against a bar of 3.5% and 22% for predicting no change", "least_change_taken_as_resolved": "13%"}, "mean bond length": {"bar": "missed, with an error in a change of 2.7% among films, against a bar of 2% and 22% for predicting no change", "least_change_taken_as_resolved": "4%"}, "mean coordination number": {"bar": "missed, with an error in a change of 13% (15% among films), against a bar of 10% and 69% for predicting no change", "least_change_taken_as_resolved": "17%"}}, "failed": {"Tauc gap, between like materials": "an error in a change of 29%, against a bar of 9% and 24% for predicting no change"}}, "atoms_in_the_cell": {"Ge": 20, "Sb": 18, "Se": 34, "Si": 28}, "density_g_per_cm3": 4.402, "youngs_modulus_gpa": null, "mean_coordination": 3.14, "mean_bond_length_angstrom": 2.469, "formation_energy_ev_per_atom": -0.085, "refractive_index": 3.535, "tauc_gap_ev": 0.787, "bulk_modulus_gpa": null, "shear_modulus_gpa": null, "hse06_gap_between_levels_at_gamma_ev": 0.639, "failures": ["It gave no response to a field. As VASP had left it, its gap in r²SCAN is under 0.25 eV on the spectrum's finer mesh, which is too narrow for a finite field, and its response is left out."], "structure_from_the_learned_potential": {"cubic_cell_side_angstrom": 13.902, "positions_angstrom": {"Ge": [[13.079, 2.39, 6.07], [5.26, 4.638, 0.892], [9.385, 6.595, 5.551], [4.119, 2.301, 3.528], [12.348, 9.609, 2.28], [8.777, 5.247, 1.542], [11.25, 3.351, 12.47], [12.885, 1.728, 1.455], [12.412, 13.656, 12.018], [10.628, 4.138, 10.185], [11.031, 7.999, 6.842], [0.008, 7.729, 2.763], [8.491, 9.711, 9.682], [0.885, 0.213, 12.227], [11.632, 11.287, 12.095], [13.638, 3.9, 12.329], [4.796, 6.784, 8.863], [7.488, 2.22, 13.355], [10.902, 5.142, 0.309], [13.576, 3.197, 3.544]], "Sb": [[7.703, 4.129, 11.52], [11.263, 7.405, 12.865], [2.155, 7.977, 1.176], [6.83, 6.775, 0.459], [4.861, 2.374, 13.426], [4.457, 6.207, 4.668], [4.149, 5.981, 11.297], [12.315, 5.533, 2.647], [1.197, 2.339, 13.874], [5.04, 3.34, 10.732], [8.623, 2.371, 1.896], [8.725, 2.487, 9.405], [0.041, 6.557, 12.311], [2.623, 5.164, 0.907], [2.326, 4.344, 3.62], [6.385, 3.72, 3.169], [4.647, 8.13, 2.606], [13.266, 9.787, 13.565]], "Se": [[4.121, 12.943, 10.742], [0.268, 10.301, 5.644], [7.251, 10.809, 11.469], [5.709, 3.261, 7.108], [3.645, 9.573, 12.397], [10.046, 8.811, 2.429], [9.216, 4.228, 5.863], [6.043, 13.132, 7.747], [8.116, 0.231, 12.204], [1.868, 4.696, 7.324], [1.025, 13.613, 5.036], [12.969, 13.295, 1.992], [1.607, 12.24, 13.556], [9.479, 13.074, 8.497], [5.136, 9.16, 9.043], [11.364, 0.754, 5.316], [8.556, 10.981, 5.483], [3.692, 9.889, 6.147], [2.325, 0.89, 8.332], [3.071, 0.703, 2.076], [0.704, 11.639, 9.564], [2.416, 11.18, 2.676], [7.267, 7.543, 6.217], [8.469, 13.573, 2.077], [7.978, 0.834, 5.375], [9.901, 11.363, 13.75], [12.19, 0.735, 9.862], [1.038, 3.325, 10.416], [12.957, 6.708, 6.111], [12.115, 3.874, 7.946], [1.486, 8.201, 9.137], [3.979, 0.883, 5.423], [5.357, 12.315, 0.254], [5.65, 11.942, 3.768]], "Si": [[10.733, 10.377, 6.106], [13.631, 6.873, 9.726], [0.505, 8.11, 5.058], [7.767, 4.137, 7.655], [11.559, 7.946, 9.249], [8.099, 12.848, 6.731], [9.446, 13.564, 0.07], [6.445, 7.11, 11.788], [13.046, 12.975, 8.508], [5.631, 9.246, 11.282], [8.089, 7.325, 10.104], [12.792, 13.225, 4.254], [3.678, 11.826, 12.686], [0.393, 0.501, 7.096], [10.229, 6.531, 10.539], [7.087, 6.339, 8.185], [2.671, 6.801, 7.788], [12.314, 10.914, 4.436], [11.181, 11.569, 8.125], [10.886, 10.129, 10.0], [1.964, 13.459, 10.162], [11.242, 1.199, 13.584], [4.096, 10.266, 3.955], [2.742, 7.824, 5.745], [4.153, 12.592, 2.176], [5.983, 1.101, 6.425], [0.148, 4.706, 8.857], [9.948, 6.646, 3.152]]}}, "structure_relaxed_by_dft": {"cubic_cell_side_angstrom": 13.898, "positions_angstrom": {"Ge": [[13.126, 2.393, 6.189], [5.244, 4.552, 0.785], [9.453, 6.688, 5.516], [4.236, 2.237, 3.5], [12.511, 9.703, 2.229], [8.671, 5.348, 1.643], [11.133, 3.347, 12.451], [12.594, 1.836, 1.542], [12.333, 13.663, 12.002], [10.541, 4.111, 10.163], [11.111, 8.013, 6.829], [0.084, 7.735, 2.67], [8.393, 9.809, 9.467], [0.783, 0.304, 12.269], [11.736, 11.238, 12.071], [13.538, 3.968, 12.42], [4.803, 6.739, 8.766], [7.43, 2.153, 13.27], [10.663, 5.214, 0.18], [13.472, 3.289, 3.563]], "Sb": [[7.645, 4.056, 11.433], [10.974, 7.451, 12.727], [2.351, 7.926, 1.188], [6.727, 6.779, 0.345], [4.77, 2.303, 13.34], [4.445, 6.062, 4.766], [4.129, 5.947, 11.213], [12.306, 5.578, 2.414], [1.027, 2.377, 0.141], [4.975, 3.284, 10.645], [8.66, 2.309, 1.804], [8.695, 2.486, 9.302], [13.755, 6.68, 12.411], [2.618, 5.106, 0.953], [2.403, 4.252, 3.663], [6.473, 3.688, 3.058], [4.768, 8.055, 2.77], [13.679, 10.079, 13.509]], "Se": [[4.088, 13.049, 10.911], [0.298, 10.227, 5.707], [7.174, 10.812, 11.413], [5.766, 3.278, 7.035], [3.513, 9.548, 12.203], [10.179, 8.892, 2.239], [9.314, 4.301, 5.801], [6.12, 13.125, 7.813], [8.113, 0.162, 12.144], [1.898, 4.666, 7.45], [1.066, 13.589, 5.093], [12.871, 13.384, 2.058], [1.536, 12.32, 13.684], [9.561, 13.048, 8.487], [5.135, 9.132, 8.987], [11.401, 0.759, 5.418], [8.631, 10.948, 5.479], [3.69, 9.806, 6.212], [2.361, 0.896, 8.411], [3.094, 0.655, 2.063], [0.73, 11.642, 9.657], [2.345, 11.128, 2.785], [7.308, 7.596, 6.121], [8.386, 13.55, 2.028], [7.986, 0.766, 5.35], [10.012, 11.302, 13.758], [12.233, 0.778, 9.84], [1.071, 3.41, 10.587], [13.011, 6.656, 6.126], [12.133, 3.958, 8.072], [1.546, 8.194, 9.257], [4.004, 0.898, 5.46], [5.294, 12.063, 0.34], [5.592, 11.892, 3.837]], "Si": [[10.811, 10.375, 6.091], [13.637, 6.913, 9.804], [0.511, 8.057, 5.004], [7.821, 4.195, 7.558], [11.568, 7.914, 9.235], [8.152, 12.811, 6.751], [9.421, 13.493, 0.032], [6.437, 7.053, 11.669], [13.078, 12.961, 8.553], [5.612, 9.21, 11.227], [8.068, 7.395, 9.986], [12.831, 13.25, 4.321], [3.619, 11.743, 12.731], [0.438, 0.501, 7.163], [10.146, 6.488, 10.441], [7.107, 6.383, 8.09], [2.638, 6.815, 7.798], [12.403, 10.924, 4.435], [11.249, 11.519, 8.151], [10.839, 10.062, 10.01], [1.944, 13.5, 10.253], [11.154, 1.197, 13.573], [4.049, 10.199, 4.021], [2.736, 7.762, 5.73], [4.098, 12.518, 2.235], [6.025, 1.073, 6.441], [0.191, 4.744, 8.975], [10.031, 6.776, 3.112]]}}, "structure_as_vasp_had_left_it": {"cubic_cell_side_angstrom": 13.901, "positions_angstrom": {"Ge": [[13.131, 2.394, 6.189], [5.243, 4.554, 0.781], [9.461, 6.692, 5.522], [4.242, 2.228, 3.491], [12.509, 9.706, 2.233], [8.662, 5.353, 1.657], [11.129, 3.342, 12.454], [12.581, 1.837, 1.553], [12.337, 13.665, 12.004], [10.535, 4.111, 10.166], [11.119, 8.018, 6.836], [0.086, 7.74, 2.67], [8.4, 9.805, 9.465], [0.786, 0.311, 12.277], [11.74, 11.237, 12.073], [13.537, 3.969, 12.43], [4.802, 6.745, 8.764], [7.426, 2.152, 13.275], [10.654, 5.205, 0.187], [13.484, 3.288, 3.576]], "Sb": [[7.644, 4.065, 11.438], [10.966, 7.452, 12.739], [2.359, 7.944, 1.182], [6.723, 6.795, 0.348], [4.757, 2.302, 13.335], [4.453, 6.053, 4.778], [4.121, 5.956, 11.219], [12.308, 5.578, 2.421], [1.034, 2.383, 0.157], [4.968, 3.287, 10.634], [8.668, 2.3, 1.805], [8.689, 2.477, 9.302], [13.756, 6.688, 12.422], [2.612, 5.117, 0.945], [2.402, 4.249, 3.66], [6.481, 3.694, 3.063], [4.782, 8.049, 2.774], [13.683, 10.07, 13.515]], "Se": [[4.093, 13.062, 10.917], [0.3, 10.232, 5.713], [7.171, 10.825, 11.398], [5.765, 3.276, 7.027], [3.506, 9.558, 12.183], [10.174, 8.898, 2.245], [9.316, 4.301, 5.802], [6.125, 13.129, 7.82], [8.104, 0.157, 12.145], [1.901, 4.667, 7.46], [1.067, 13.595, 5.092], [12.864, 13.384, 2.061], [1.541, 12.321, 13.686], [9.565, 13.046, 8.498], [5.139, 9.143, 8.977], [11.403, 0.755, 5.425], [8.636, 10.95, 5.486], [3.694, 9.811, 6.213], [2.368, 0.901, 8.41], [3.1, 0.641, 2.049], [0.738, 11.65, 9.659], [2.347, 11.124, 2.788], [7.313, 7.602, 6.124], [8.391, 13.546, 2.028], [7.992, 0.762, 5.352], [10.006, 11.297, 13.754], [12.242, 0.782, 9.839], [1.073, 3.413, 10.595], [13.023, 6.66, 6.133], [12.139, 3.962, 8.073], [1.546, 8.197, 9.26], [4.007, 0.888, 5.456], [5.298, 12.042, 0.337], [5.599, 11.89, 3.832]], "Si": [[10.818, 10.38, 6.096], [13.641, 6.916, 9.809], [0.514, 8.063, 5.006], [7.818, 4.196, 7.556], [11.573, 7.915, 9.243], [8.157, 12.813, 6.757], [9.418, 13.489, 0.025], [6.436, 7.065, 11.668], [13.088, 12.967, 8.554], [5.61, 9.219, 11.216], [8.067, 7.39, 9.985], [12.833, 13.251, 4.324], [3.619, 11.748, 12.73], [0.444, 0.501, 7.164], [10.146, 6.492, 10.442], [7.108, 6.383, 8.088], [2.634, 6.821, 7.796], [12.409, 10.927, 4.44], [11.259, 11.524, 8.153], [10.85, 10.065, 10.009], [1.949, 13.511, 10.256], [11.149, 1.191, 13.577], [4.054, 10.199, 4.022], [2.738, 7.767, 5.728], [4.101, 12.509, 2.23], [6.026, 1.069, 6.439], [0.191, 4.747, 8.982], [10.032, 6.783, 3.119]]}}, "notes_on_the_results": {"why_null": "Values of youngs_modulus_gpa, bulk_modulus_gpa and shear_modulus_gpa that aren't known to be sound are left out."}, "run_times": ["melt and quench on a learned NEP in LAMMPS, and an anneal on PET-MAD-S 1.6, 6 runs (100 atoms): 1,202 to 1,480 s each on 4 vCPUs (AMD EPYC).", "r²SCAN+rVV10 relaxation in our DFT code, 6 runs (100 atoms): 78 to 180 s each on 8 vCPUs (AMD EPYC, Intel Xeon).", "r²SCAN optical spectrum and HSE06 levels in our DFT code, 6 runs (100 atoms): 82 to 127 s each on 16 vCPUs (AMD EPYC)."]}